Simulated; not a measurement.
{"formula": "Tl3Bi3UTe8", "space_group": "R-3m", "property": "altermagnetism and spin splitting", "method": {"name": "r²SCAN+rVV10", "program": "dft", "known_error": "Its classing of a given order agreed with a second analysis for all 137 antiferromagnets in our tests, so it is as sure as the calculated order and structure."}, "notes": ["These values belong to the calculated collinear order, which may well not be the real one, and another order would have others.", "The values leave out spin–orbit coupling.", "The remaining notes are on the crystal's structure and ground state.", "A partly filled 5f shell has several states in r²SCAN, and a calculation can end in one that is up to 0.1 eV per atom above the lowest, with another gap and another ranking of the magnetic orders.", "The moments on uranium are the spins alone, without the orbital moment, which opposes the spin and is usually as large or larger. The real moments on uranium, and their order, may be quite different, or they may vanish.", "The ground state leaves out spin–orbit coupling, which may narrow or close its gap.", "With moments on an open 5f shell, the gap in r²SCAN+rVV10 was typically one to two thirds of HSE06's in our tests, both without spin–orbit coupling, which may narrow them.", "r²SCAN+rVV10 can choose the wrong magnetic order, or give one to a crystal that really has none."], "caution": "The crystal's structure or ground state is in some doubt; see the notes after the results.", "structure": {"cell": {"a": 8.955, "c": 23.689}, "sites": [["Tl", "9d", 0.5, 0, 0.5], ["Bi", "9e", 0.5, 0, 0], ["U", "3a", 0, 0, 0], ["Te", "6c", 0, 0, 0.2578], ["Te", "18h", 0.1646, 0.8354, 0.0743]], "relaxed_in": "r²SCAN+rVV10", "starting_structure": "a calculated one from the Alexandria database"}, "values": {"is_altermagnet": false, "largest_spin_moment_within_a_sphere_μB": 2.19}, "ground_state": {"method": "r²SCAN+rVV10", "program": "dft", "energy_above_hull_meV_per_atom": 37, "magnetic_order": "antiferromagnetic", "kind_of_order_is_decided_in_this_method": false}, "notes_on_the_results": {"notes": ["In the calculated order, spins are opposed in 2/3 of the U–U pairs at 8.96 Å and in 2/3 at 9.44 Å. The real crystal's pattern can be another.", "It isn't an altermagnet, since a translation takes one spin's atoms to the other's, which makes the two spins' bands the same at every k-point. None of the orders that were searched is one.", "The remaining notes are on the crystal's structure and ground state.", "The magnetic order is undecided, since the lowest states are too close to rank with confidence.", "The gap depends on the order: in r²SCAN+rVV10 and on the same k-points, another state, with a net moment of 2.0 μB per formula unit, has a gap that is 0.13 eV narrower.", "In its magnetic order, a distortion strains the crystal by up to 0.4%, which is averaged out in the structure that is given.", "The electrons can settle in several states here, whose bands differ. The runs for the bands were checked against the state that gives the energy, by their energy and their gap on its k-mesh.", "A further start on the same structure and k-points, with the DFT code's light search for a lower state, ended at the same energy. That search tries few states, and is no full test of this one's stability, so there may be a lower one, with other bands."]}}